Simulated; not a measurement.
{"material": "amorphous SiO₂/largely crystalline HfO₂ with an oxide layer of Nb, at 10.9×10¹⁴ cations/cm²", "family": "thinner and thicker dipole layers between amorphous silica and largely crystalline hafnia", "design": {"dopant": "Nb", "codopant": null, "share": 50, "cations": 12}, "added_cations_1e14_per_cm2": {"Nb": 10.88}, "method": "Learned potentials made this structure. NEP89 quenched the two films, and PET-MAD relaxed them, and then, with every mass set to 25 u, melted the middle of the stack at 5000 K, held it at 3200 K for 4.5 ps, cooled it to 1400 K in 9 ps and then to 100 K, and relaxed it. r²SCAN at 500 eV (PAW, Γ point, dipole correction) then relaxed it for up to 12 steps, towards 0.12 eV/Å. Atoms tagged 0 stayed where the potentials put them, and those tagged 2 moved as one body. The undoped stacks' and crystalline oxides' values were calculated beforehand in the DFT code, with the same PAW files. A threshold shift is the vacuum step of a blank, which is the same stack with a layer of HfO₂, less this stack's. The blank's layer has as many cations as this one. What HSE06 adds to the blank is taken from a blank with eight. No cell was tested for whether bonds still join the silica to the hafnia.", "check_against_measurements": "At this dose the method failed its check. With La, Al and Y, mean shifts from the blank were 0.37 V off, where predicting no shift gives 0.29, though the three came out in the measured order. From the stack with no layer, which wasn't the check's zero, they were 0.20 V off. The measured values were interpolated or scaled from other doses, and the other elements and quantities are unchecked at this one. No measured shift was compared for Nb.", "limits": "There is no silicon channel, gate metal or fixed charge, and the layer was put at the interface by hand. The potentials have no explicit long-range electrostatics. PET-MAD's energies favour large dipoles more than r²SCAN's do, so it probably exaggerates differences between layers. The slab's free faces can set its gap. The melt's height is fixed by an assumed volume for each oxide, which the added thickness mostly repeats.", "note": "This is one small glass. Its step scatters from glass to glass by 0.6 to 1.2 V, depending on the layer, so only the mean of many is a prediction. A state's shares are as the DFT code divides it among the atoms, and another division would give other shares.", "zero_of_the_shifts": "The blank only adds HfO₂ to HfO₂, which should shift nothing, yet its vacuum step lies 0.41 ± 0.05 V from that of the stack with no layer, for an unknown cause. So the zero of these shifts is unsure by about that much, and those from the blank were mostly more negative than the measured ones.", "threshold_shift_of_all_cells_V": {"mean": -0.447, "standard_error": 0.063, "cells": 127, "mean_from_the_stack_with_no_layer": -0.03}, "r2SCAN": {"vacuum_step_hafnia_less_silica_eV": -1.827, "slab_gap_eV": 3.147, "highest_filled_state_shares": {"Si": 0.0, "O": 0.96, "Hf": 0.03, "Nb": 0.01}, "lowest_empty_state_shares": {"Si": 0.0, "O": 0.31, "Hf": 0.02, "Nb": 0.66}, "threshold_shift_V": 1.122, "largest_force_left_eV_per_angstrom": 0.324, "dopants": {"Nb": {"effective_coordination_number": 4.79, "oxygen_bond_angstrom": 1.92, "share_of_its_oxygens_on_Si": 0.14, "share_of_its_oxygens_on_Hf": 0.48}}, "Si_O_Si_bridges": 45, "oxygens_on_one_Si": 6, "O_O_bonds": 0}, "structure_from_the_learned_potentials": {"cell_angstrom": [10.5, 10.5, 31.0], "elements": "Si Si O O Si O Si O O O O O Si O O O Si O O O O Si O O Si O O O O O Si O O O O O O Si O O Si O O O Si O O O O O O Si O Si O O O Si O Si Si O Si Si Si Si Si O Si O Si O O O O Hf O Hf O O Hf O O Hf Hf Hf O Hf Hf O Hf O O O O O O O O Hf Hf O O O Hf Hf O Hf O O O O O Hf O O Hf Hf O O O Hf O O O O O Hf O O O Hf Hf O O O O Hf Hf Hf O O O O Nb O O O O O O Nb O Nb O O O Nb Nb O O O O Nb O Nb O Nb O O O Nb O O O Nb O Nb O O Nb O O O O O", "tags": "111011001010100101001111001110011000111011100111001000000111101000000110222122221111121121111222212122212212221121122211112111211122212211212121111111111111111111111111111111111111111111", "positions_angstrom": [[7.984, 8.338, 14.064], [10.0, 4.682, 11.202], [9.243, 7.605, 9.937], [8.092, 8.083, 7.595], [0.218, 2.916, 8.904], [8.051, 8.111, 12.447], [3.524, 4.917, 7.62], [3.116, 3.634, 6.676], [1.774, 9.594, 10.044], [4.098, 6.416, 5.128], [4.238, 3.085, 11.224], [0.769, 2.7, 5.699], [1.234, 9.839, 11.574], [2.774, 8.664, 6.098], [2.64, 6.227, 7.261], [7.716, 1.657, 9.5], [5.498, 5.743, 5.761], [0.211, 4.342, 9.749], [1.29, 6.825, 5.173], [4.812, 10.078, 5.692], [4.23, 8.372, 10.085], [4.487, 4.482, 10.414], [9.533, 7.984, 14.49], [3.786, 0.452, 10.668], [6.309, 0.128, 5.887], [5.06, 5.32, 7.267], [4.752, 7.946, 12.651], [4.171, 5.866, 11.188], [3.456, 4.492, 9.158], [6.863, 2.955, 7.33], [2.055, 2.389, 6.655], [5.176, 1.927, 9.104], [1.305, 3.339, 16.288], [10.346, 6.828, 7.514], [1.585, 2.335, 8.214], [8.13, 5.674, 8.608], [10.332, 9.031, 11.75], [7.624, 0.857, 10.91], [4.793, 10.167, 14.552], [6.619, 6.899, 5.704], [10.219, 1.844, 11.599], [10.315, 1.802, 9.981], [6.45, 6.908, 10.558], [3.594, 10.123, 8.127], [2.75, 7.057, 5.867], [8.404, 4.976, 11.057], [6.054, 4.461, 9.933], [7.964, 9.816, 10.543], [6.418, 1.572, 5.127], [9.166, 7.465, 5.273], [8.733, 1.323, 11.987], [3.431, 10.082, 6.521], [10.021, 4.987, 5.762], [7.791, 7.989, 5.987], [2.642, 0.963, 6.157], [6.151, 4.342, 5.153], [6.517, 0.387, 7.472], [4.93, 7.317, 11.15], [2.389, 9.295, 12.528], [3.371, 9.712, 9.694], [4.824, 1.671, 10.672], [9.66, 3.036, 7.682], [7.254, 5.541, 10.036], [9.029, 7.041, 8.434], [10.364, 6.546, 5.903], [6.956, 3.012, 5.697], [6.589, 1.735, 8.357], [8.534, 3.008, 5.3], [9.867, 3.431, 6.108], [10.32, 3.37, 12.125], [8.876, 8.632, 11.148], [7.341, 9.453, 5.434], [5.973, 7.296, 25.866], [8.366, 9.045, 23.859], [3.166, 0.295, 25.814], [3.571, 5.388, 21.764], [5.644, 2.046, 24.056], [9.782, 0.292, 24.345], [5.973, 0.296, 25.867], [3.116, 9.046, 23.857], [7.217, 5.435, 21.866], [3.526, 2.251, 20.35], [9.587, 3.889, 22.239], [8.747, 2.05, 21.653], [2.164, 6.969, 18.793], [7.117, 9.045, 25.444], [10.488, 7.228, 22.229], [5.522, 2.032, 21.321], [4.531, 7.296, 24.34], [1.343, 5.776, 17.201], [7.489, 9.194, 21.719], [5.552, 8.939, 21.074], [4.276, 7.519, 19.001], [5.644, 5.545, 24.054], [3.115, 2.047, 23.858], [0.724, 0.292, 25.87], [3.115, 5.549, 23.858], [2.034, 8.422, 20.497], [8.414, 3.796, 25.819], [7.315, 2.433, 17.824], [1.869, 5.543, 25.445], [5.973, 3.797, 25.868], [0.394, 9.044, 24.057], [9.141, 8.404, 17.76], [7.118, 5.545, 25.445], [1.868, 2.043, 25.445], [2.163, 5.813, 20.48], [7.118, 2.044, 25.445], [0.723, 3.794, 25.873], [3.164, 3.795, 25.813], [4.413, 3.568, 22.304], [8.968, 8.54, 20.468], [8.365, 2.046, 23.86], [0.331, 9.186, 21.317], [1.813, 0.05, 21.923], [3.165, 7.296, 25.816], [9.781, 7.293, 24.345], [4.532, 3.796, 24.341], [8.691, 1.802, 19.422], [5.426, 5.444, 20.789], [7.078, 3.308, 21.641], [0.247, 5.457, 21.317], [0.393, 5.543, 24.058], [9.513, 0.142, 22.224], [6.777, 4.096, 18.698], [3.976, 7.3, 22.288], [0.393, 2.044, 24.06], [2.28, 2.099, 21.92], [1.771, 4.068, 22.058], [7.056, 0.767, 21.771], [0.725, 7.293, 25.87], [1.87, 9.042, 25.444], [9.781, 3.793, 24.346], [5.833, 5.546, 16.65], [8.414, 7.296, 25.819], [8.414, 0.294, 25.817], [4.361, 0.559, 22.25], [3.521, 9.228, 21.609], [4.533, 0.297, 24.342], [5.566, 5.639, 18.628], [5.643, 9.046, 24.054], [4.016, 10.141, 19.547], [8.365, 5.547, 23.86], [0.178, 6.7, 19.5], [10.229, 4.418, 16.686], [0.41, 2.104, 20.869], [1.783, 8.716, 17.74], [8.873, 3.166, 16.731], [8.689, 5.645, 20.55], [5.784, 4.982, 13.659], [10.274, 5.226, 14.935], [5.438, 8.985, 19.106], [0.12, 5.941, 12.034], [6.223, 0.0, 15.794], [7.878, 0.428, 17.245], [7.14, 7.317, 22.277], [0.897, 0.86, 12.075], [1.759, 10.319, 16.92], [3.509, 8.828, 14.016], [2.06, 9.834, 15.179], [6.878, 7.187, 18.986], [3.947, 3.083, 17.478], [10.476, 0.619, 17.336], [8.871, 10.022, 18.584], [3.611, 0.422, 17.023], [3.959, 1.562, 18.512], [3.526, 5.406, 18.278], [0.206, 6.668, 13.804], [6.091, 1.79, 16.26], [7.58, 9.839, 14.597], [6.138, 1.147, 11.491], [2.794, 4.481, 16.704], [4.088, 7.599, 15.239], [3.54, 5.035, 15.204], [1.976, 1.364, 18.567], [5.438, 6.112, 14.911], [5.77, 9.354, 17.21], [8.835, 6.867, 18.936], [0.184, 3.755, 18.671], [5.767, 1.715, 19.243], [0.219, 1.943, 18.994], [7.202, 9.854, 19.516], [9.024, 5.732, 17.521], [6.943, 7.338, 14.736], [10.467, 10.327, 19.652], [1.829, 7.269, 14.058]]}, "structure_after_r2SCAN": {"cell_angstrom": [10.5, 10.5, 31.0], "elements": "Si Si O O Si O Si O O O O O Si O O O Si O O O O Si O O Si O O O O O Si O O O O O O Si O O Si O O O Si O O O O O O Si O Si O O O Si O Si Si O Si Si Si Si Si O Si O Si O O O O Hf O Hf O O Hf O O Hf Hf Hf O Hf Hf O Hf O O O O O O O O Hf Hf O O O Hf Hf O Hf O O O O O Hf O O Hf Hf O O O Hf O O O O O Hf O O O Hf Hf O O O O Hf Hf Hf O O O O Nb O O O O O O Nb O Nb O O O Nb Nb O O O O Nb O Nb O Nb O O O Nb O O O Nb O Nb O O Nb O O O O O", "tags": "111011001010100101001111001110011000111011100111001000000111101000000110222122221111121121111222212122212212221121122211112111211122212211212121111111111111111111111111111111111111111111", "positions_angstrom": [[8.35, 8.031, 14.027], [10.049, 4.555, 11.188], [9.347, 7.575, 9.919], [8.092, 8.083, 7.595], [0.212, 2.856, 8.895], [8.256, 7.828, 12.429], [3.524, 4.917, 7.62], [3.116, 3.634, 6.676], [1.887, 9.454, 10.13], [4.098, 6.416, 5.128], [4.271, 3.025, 11.233], [0.769, 2.7, 5.699], [1.37, 9.724, 11.666], [2.774, 8.664, 6.098], [2.64, 6.227, 7.261], [7.736, 1.556, 9.483], [5.498, 5.743, 5.761], [0.25, 4.269, 9.738], [1.29, 6.825, 5.173], [4.812, 10.078, 5.692], [4.317, 8.269, 9.898], [4.543, 4.403, 10.391], [9.794, 7.396, 14.468], [3.89, 0.341, 10.673], [6.309, 0.128, 5.887], [5.06, 5.32, 7.267], [4.966, 7.964, 12.402], [4.287, 5.808, 11.162], [3.496, 4.465, 9.155], [6.863, 2.955, 7.33], [2.055, 2.389, 6.655], [5.185, 1.917, 9.116], [2.108, 2.554, 16.059], [10.346, 6.828, 7.514], [1.585, 2.335, 8.214], [8.13, 5.674, 8.608], [10.424, 8.99, 11.78], [7.678, 0.77, 10.908], [5.241, 9.563, 14.581], [6.619, 6.899, 5.704], [10.296, 1.712, 11.578], [10.348, 1.708, 9.957], [6.554, 6.845, 10.448], [3.594, 10.123, 8.127], [2.75, 7.057, 5.867], [8.471, 4.896, 11.034], [6.116, 4.364, 9.938], [7.987, 9.699, 10.644], [6.418, 1.572, 5.127], [9.166, 7.465, 5.273], [8.807, 1.218, 11.971], [3.431, 10.082, 6.521], [10.021, 4.987, 5.762], [7.791, 7.989, 5.987], [2.642, 0.963, 6.157], [6.151, 4.342, 5.153], [6.517, 0.387, 7.472], [5.043, 7.249, 10.959], [2.505, 9.178, 12.661], [3.44, 9.636, 9.67], [4.872, 1.609, 10.681], [9.66, 3.036, 7.682], [7.315, 5.447, 10.016], [9.029, 7.041, 8.434], [10.364, 6.546, 5.903], [6.956, 3.012, 5.697], [6.589, 1.735, 8.357], [8.534, 3.008, 5.3], [9.867, 3.431, 6.108], [10.38, 3.244, 12.097], [8.996, 8.543, 11.169], [7.341, 9.453, 5.434], [6.95, 6.279, 25.902], [9.343, 8.028, 23.895], [4.143, -0.722, 25.85], [4.534, 4.378, 21.784], [6.622, 1.029, 24.092], [10.76, -0.725, 24.381], [6.95, -0.721, 25.903], [4.093, 8.03, 23.893], [8.137, 4.436, 21.901], [4.488, 1.27, 20.365], [10.565, 2.868, 22.286], [9.71, 1.049, 21.694], [3.074, 6.004, 18.839], [8.094, 8.028, 25.48], [11.474, 6.214, 22.278], [6.485, 1.022, 21.363], [5.508, 6.279, 24.376], [2.203, 4.849, 17.216], [8.43, 8.178, 21.799], [6.504, 7.979, 21.148], [5.169, 6.576, 19.132], [6.622, 4.528, 24.09], [4.093, 1.03, 23.894], [1.701, -0.725, 25.906], [4.093, 4.532, 23.894], [2.975, 7.442, 20.517], [9.391, 2.78, 25.855], [8.245, 1.475, 17.831], [2.846, 4.526, 25.481], [6.95, 2.78, 25.904], [1.371, 8.027, 24.093], [10.046, 7.443, 17.83], [8.095, 4.528, 25.481], [2.846, 1.026, 25.481], [3.12, 4.798, 20.507], [8.095, 1.028, 25.481], [1.7, 2.777, 25.909], [4.141, 2.778, 25.849], [5.39, 2.556, 22.34], [9.891, 7.466, 20.605], [9.342, 1.03, 23.896], [1.265, 8.2, 21.316], [2.768, -0.956, 21.948], [4.142, 6.279, 25.852], [10.758, 6.276, 24.381], [5.509, 2.78, 24.377], [9.631, 0.873, 19.45], [6.369, 4.431, 20.786], [8.043, 2.306, 21.647], [1.216, 4.454, 21.377], [1.37, 4.526, 24.094], [10.484, -0.855, 22.266], [7.58, 3.188, 18.484], [4.926, 6.286, 22.316], [1.37, 1.027, 24.096], [3.26, 1.079, 21.958], [2.756, 3.05, 22.101], [8.014, -0.234, 21.828], [1.702, 6.276, 25.906], [2.847, 8.025, 25.48], [10.758, 2.776, 24.382], [6.715, 5.186, 16.669], [9.392, 6.279, 25.855], [9.392, -0.723, 25.853], [5.292, -0.428, 22.286], [4.474, 8.218, 21.64], [5.51, -0.72, 24.378], [6.454, 4.773, 18.602], [6.621, 8.029, 24.09], [4.999, 9.204, 19.597], [9.342, 4.531, 23.896], [1.118, 5.724, 19.583], [11.048, 3.568, 16.603], [1.374, 1.133, 20.912], [2.669, 7.701, 17.736], [9.7, 2.31, 16.648], [9.632, 4.628, 20.615], [6.667, 4.93, 13.626], [10.936, 4.635, 14.977], [6.404, 8.009, 19.161], [0.242, 5.757, 12.051], [6.676, -0.89, 15.789], [8.808, -0.489, 17.223], [8.04, 6.301, 22.363], [1.014, 0.777, 12.065], [2.613, 9.401, 17.112], [3.819, 8.384, 13.892], [2.641, 9.231, 15.312], [7.801, 6.249, 19.121], [4.612, 2.128, 17.515], [11.347, -0.239, 17.426], [9.749, 9.121, 18.532], [4.512, -0.593, 17.085], [4.938, 0.613, 18.523], [4.43, 4.504, 18.217], [0.569, 6.152, 13.862], [6.735, 0.821, 16.568], [8.134, 9.569, 14.541], [6.201, 1.112, 11.486], [3.612, 3.586, 16.672], [4.473, 6.96, 14.897], [4.491, 4.253, 15.269], [2.918, 0.337, 18.648], [6.004, 5.705, 15.005], [6.607, 8.444, 17.309], [9.763, 5.938, 19.066], [1.14, 2.753, 18.545], [6.728, 0.792, 19.297], [1.162, 0.997, 19.046], [8.17, 8.89, 19.573], [9.933, 4.782, 17.653], [7.153, 7.379, 14.873], [11.351, 9.336, 19.676], [2.162, 6.888, 13.91]]}, "run_times": ["melt and quench of 2 cells with the learned potential PET-MAD, 64 runs (186 atoms): 3,165 to 6,610 s each on 4 vCPUs (AMD EPYC, Intel Xeon).", "r²SCAN relaxation, 128 runs (186 atoms): 113 to 1,153 s each on 16 vCPUs (AMD EPYC, Intel Xeon).", "HSE06 single point, 4 runs (186 atoms): 591 to 1,228 s each on 16 vCPUs (AMD EPYC, Intel Xeon)."]}